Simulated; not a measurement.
{"formula": "Ba3Te2Se", "space_group": "Immm", "property": "relaxed structure and formation energy", "method": {"name": "r²SCAN+rVV10", "program": "dft", "known_error": "On compounds with a large volume per atom in our tests, it missed measured formation enthalpies by 0.06 eV per atom and volumes by 1.7% on average. Its competing phases and elements may have used one too. Put on one zero, their energies agreed within 0.13 meV per atom in nine of ten, but about one magnetic run in fifty ended in another state."}, "notes": ["A learned potential took the relaxation's first steps, and DFT finished it. No distortion of lower symmetry was looked for, except any that an order of spins or orbitals brings, so the crystal may be unstable against one.", "The values with spin–orbit coupling rest on a further run, with no atom moved. All the others leave it out.", "The hull is built from a list of measured and predicted phases of these elements, in the same method. Most of those were relaxed by a learned potential and then loosely by DFT, which in a few left the potential's cell as it was.", "A label such as Ba1 counts that element's sites, in the structure's order.", "The formation energy is relative to bcc Ba, trigonal Te and trigonal Se.", "The gap in r²SCAN+rVV10 is typically 20 to 30% too narrow, by our tests.", "With spin–orbit coupling a gap in r²SCAN+rVV10 is usually too narrow, so it needn't be nearer the real one than the gap without."], "structure": {"cell": {"a": 4.851, "b": 6.9, "c": 14.613}, "sites": [["Ba", "2a", 0, 0, 0], ["Ba", "4i", 0, 0, 0.3431], ["Te", "4j", 0.5, 0, 0.1692], ["Se", "2d", 0.5, 0, 0.5]], "relaxed_in": "r²SCAN+rVV10", "before_relaxation": {"source": "a calculated one from the Alexandria database", "space_group": "Immm", "cell": {"a": 4.901, "b": 6.973, "c": 14.774}, "sites": [["Ba", "2a", 0, 0, 0], ["Ba", "4i", 0, 0, 0.3428], ["Te", "4j", 0.5, 0, 0.1689], ["Se", "2d", 0.5, 0, 0.5]]}}, "values": {"formation_energy_eV_per_atom": -2.191, "energy_above_hull_meV_per_atom": 17, "cohesive_energy_eV_per_atom": 4.59, "band_gap_eV": 1.94, "gap_is_direct": false, "least_direct_gap_eV": 2.21, "density_g_per_cm3": 5.07, "volume_Å3_per_atom": 40.76, "magnetic_order": "none", "formation_energy_with_spin_orbit_eV_per_atom": -2.187, "band_gap_with_spin_orbit_eV": 1.72, "least_direct_gap_with_spin_orbit_eV": 2.07, "dimensions_of_bonding": 3, "is_polar": false, "nearest_neighbours_Å": {"Ba–Se": 3.34, "Ba–Te": 3.45}, "neighbours": {"Ba1": "2 Se at 3.45 Å and 4 Te at 3.46 Å [BaSe₂Te₄ octahedron]", "Ba2": "2 Se at 3.34 Å and 4 Te (2 at 3.45 and 2 at 3.51 Å) [BaSe₂Te₄ octahedron]", "Te": "6 Ba (2 at 3.45, 2 at 3.46 and 2 at 3.51 Å)", "Se": "6 Ba (4 at 3.34 and 2 at 3.45 Å)"}, "lowest_mixture_of_other_formulas": [{"formula": "BaTe", "space_group": "Fm-3m", "share_of_atoms": 0.667, "formation_energy_eV_per_atom": -2.114, "structure_is_from": "the Materials Project"}, {"formula": "BaSe", "space_group": "Fm-3m", "share_of_atoms": 0.333, "formation_energy_eV_per_atom": -2.395, "structure_is_from": "the Materials Project"}], "energy_above_that_mixture_meV_per_atom": 17}, "notes_on_the_results": {"notes": ["Through its 4 Te and 2 Se, each Ba shares edges with 12 Ba, and corners with 6 Ba (Ba–Se/Te–Ba 174 to 180°).", "Another structure of this formula, one from OQMD in space group P-3m1, lies 5 meV per atom below the crystal. That structure has a formation energy of −2.196 eV per atom and 40.6 Å³ per atom, and is listed with 6 atoms in its primitive cell. On its own mesh of k-points, that structure's gap is 1.9 eV in r²SCAN+rVV10.", "No moments survive from a start with parallel spins.", "The band gap is indirect, from Γ to the zone-boundary point k = (0.5, 0, 0.5). The least direct gap lies at the zone-boundary point k = (0, 0, 1). Here k is in the reciprocal axes of the conventional cell."]}, "run_times": {"relaxation_and_ground_state": ["The learned potential PET-MAD, first guess at the structure, which DFT may not use (6 atoms): 16 s on 4 vCPUs (AMD EPYC).", "r²SCAN+rVV10 single point, 2 runs (6 atoms): 7 s (24 k-points) and 13 s (48 k-points, spin-polarised) on 4 vCPUs (AMD EPYC).", "r²SCAN+rVV10 relaxation (6 atoms, 48 k-points, 5 steps): 15 s on 4 vCPUs (AMD EPYC).", "r²SCAN+rVV10 relaxation (6 atoms, 160 k-points, 3 steps): 11 s on 16 vCPUs (AMD EPYC).", "r²SCAN+rVV10 single point with band energies, 2 runs (6 atoms, 48 k-points): 11 s (bands at 21 k-points) and 14 s (bands at 42 k-points) on 4 vCPUs (AMD EPYC).", "r²SCAN+rVV10+SOC single point with band energies (6 atoms, 24 k-points, bands at 10 k-points): 17 s on 4 vCPUs (AMD EPYC).", "r²SCAN+rVV10+SOC single point with band energies (6 atoms, 24 k-points, with a search for the band edges over many further k-points): 17 s on 16 vCPUs (AMD EPYC).", "Together these used 14 vCPU-minutes."]}}